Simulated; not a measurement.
{"formula": "Sc3AlO6", "space_group": "R-3", "property": "lattice thermal conductivity", "of": {"temperature_K": 300}, "method": {"name": "the phonons' Boltzmann equation with three-phonon, four-phonon and isotope scattering, and wave-like tunnelling between branches, on forces from r²SCAN", "program": "The DFT code, phono3py 4.13 and FourPhonon 1.3, with our own scripts for the force constants", "known_error": "In our test of r²SCAN near 300 K on 44 crystals that are bonded in three dimensions, it lay typically 13% above single crystals' measured values and 50% above polycrystals', and one in ten was off by a factor of 2."}, "notes": ["The crystal is taken as perfectly ordered, and any mixing of its elements on one kind of site, as in a solid solution, would usually lower the conductivity, and greatly if their masses differ widely.", "The conductivity is a mean over directions, for the perfect lattice as it is at 0 K, whether or not that survives to this temperature.", "The force constants were fitted to the forces in 70 randomly displaced supercells, with Born charges found by perturbation theory with r²SCAN.", "The strongest bonds set the cubic forces' share, which says little of a loosely held atom.", "The carriers' medians are weighted by the heat that each mode carries, and that of the free path needn't be the product of the other two. These medians follow whichever modes still carry the heat, so more scattering can raise them.", "Branches are counted from the lowest at each wavevector.", "The phonons' mesh has 375 wavevectors, and a listed mode's share of the heat is that of all its equivalent wavevectors together. The modes nearest Γ also stand for the longer waves that the mesh misses, so their shares, and those of the lowest frequencies, depend on the mesh.", "Tunnelling between branches is in the conductivity, and is left out of the shares of the heat and of the medians.", "The grains' walls are taken to scatter every phonon. The values by axis within one grain have the bulk crystal's tunnelling.", "An element's sites are numbered in the order in which the structure lists them.", "Wavevectors q are in the reciprocal axes of the conventional cell.", "The remaining notes are on the crystal's structure and ground state.", "The gap in r²SCAN is typically 20 to 30% too narrow, by our tests."], "values": {"conductivity_W_per_m_K": 18, "conductivity_by_axis_W_per_m_K": {"a": 18, "b": 18, "c": 16}, "isotopically_pure_conductivity_W_per_m_K": 18, "conductivity_in_100_nm_grains_W_per_m_K": 10, "conductivity_by_axis_within_one_100_nm_grain_W_per_m_K": {"a": 11, "b": 11, "c": 9.2}, "frequency_below_which_heat_is_carried_in_100_nm_grains_cm-1": {"50%": 137, "90%": 283}, "percent_of_heat_by_the_lowest_three_branches_in_100_nm_grains": 63, "lattice_thermal_diffusivity_mm2_per_s": 6.4, "isochoric_heat_capacity_MJ_per_m3_K": 2.74, "heat_carriers": {"median_free_path_nm": 60, "median_speed_km_per_s": 4.7, "median_lifetime_ps": 11, "percent_of_heat_capacity_that_carries_half_the_heat": 0.93}, "frequency_below_which_heat_is_carried_cm-1": {"50%": 102, "90%": 240}, "percent_of_heat_by_frequency_cm-1": {"0 to 50": 14, "50 to 100": 35, "100 to 150": 24, "150 to 200": 12, "200 to 250": 6, "250 to 300": 4, "300 to 350": 2, "over 350": 3}, "percent_of_heat_by_branch": {"1": 24, "2": 30, "3": 22, "4": 4, "5": 2, "6": 2, "7 to 60": 15}, "modes_that_carry_the_most_heat": [{"branch": 2, "at": "q = (1/5, 0, 0)", "equivalent_wavevectors": 6, "frequency_cm-1": 49, "speed_km_per_s": 5.5, "lifetime_ps": 55, "percent_of_heat": 5.9}, {"branch": 3, "at": "q = (1/5, 0, 0)", "equivalent_wavevectors": 6, "frequency_cm-1": 83, "speed_km_per_s": 9.1, "lifetime_ps": 19, "percent_of_heat": 5.7}, {"branch": 3, "at": "q = (0, 1/5, 1/5)", "equivalent_wavevectors": 6, "frequency_cm-1": 102, "speed_km_per_s": 9.1, "lifetime_ps": 15, "percent_of_heat": 3.5}, {"branch": 1, "at": "q = (1/5, 0, 0)", "equivalent_wavevectors": 6, "frequency_cm-1": 40, "speed_km_per_s": 4.5, "lifetime_ps": 43, "percent_of_heat": 3.1}, {"branch": 2, "at": "q = (1/5, 0, 1/5)", "equivalent_wavevectors": 6, "frequency_cm-1": 60, "speed_km_per_s": 5.5, "lifetime_ps": 34, "percent_of_heat": 2.9}, {"branch": 3, "at": "q = (1/5, 0, 1/5)", "equivalent_wavevectors": 6, "frequency_cm-1": 98, "speed_km_per_s": 8.8, "lifetime_ps": 11, "percent_of_heat": 2.5}, {"branch": 1, "at": "q = (1/5, 0, 1/5)", "equivalent_wavevectors": 6, "frequency_cm-1": 51, "speed_km_per_s": 4.7, "lifetime_ps": 40, "percent_of_heat": 2.5}, {"branch": 2, "at": "q = (0, 0, 1/5)", "equivalent_wavevectors": 2, "frequency_cm-1": 32, "speed_km_per_s": 4.8, "lifetime_ps": 110, "percent_of_heat": 2.3}], "heat_capacity_weighted_anharmonic_linewidth_percent_of_frequency": 1.1, "cubic_forces_at_classical_thermal_displacements_percent_of_harmonic": 13, "four_phonon_percent_of_heat_carrying_phonons_scattering": 2, "tunnelling_percent_of_conductivity": 4}, "structure": {"cell": {"a": 8.681, "c": 10.098}, "sites": [["Sc", "18f", 0.0423, 0.2679, 0.205], ["Al", "3a", 0, 0, 0], ["Al", "3b", 0, 0, 0.5], ["O", "18f", 0.0269, 0.1846, 0.8843], ["O", "18f", 0.0263, 0.202, 0.4011]], "relaxed_in": "r²SCAN", "starting_structure": "a calculated one from the Alexandria database"}, "ground_state": {"method": "r²SCAN", "program": "dft", "energy_above_hull_meV_per_atom": 0, "magnetic_order": "none"}, "notes_on_the_results": {"notes": ["The conductivity would be 2% higher without four-phonon scattering, and unchanged in the relaxation-time approximation.", "Our own correction for the longest sound waves, which phono3py's mesh samples poorly, gives 15% of the conductivity.", "Tunnelling isn't calculated again for the mean values without four-phonon scattering, with one isotope of each element and in grains, but is held at 0.79 W/(m K).", "By the fitted force constants, the lowest optical mode at Γ is 175 cm⁻¹, with 67% of its kinetic energy on Sc and 26% on O (15% on O1 and 12% on O2); and the lowest mode of the waves that double the cell, at q = (1/2, 0, 1/2), is 121 cm⁻¹, with 59% of its kinetic energy on Sc and 32% on O (24% on O2).", "A separate calculation of its harmonic spectrum, by frozen waves, found no imaginary mode at its own wavevectors."]}, "run_times": {"this_property": ["Drawing of randomly displaced supercells: 3 s on 4 vCPUs (AMD EPYC).", "r²SCAN single point, 45 runs: from 11 s (60 atoms, 4 k-points) to 3.2 min (100 atoms, 4 k-points) on 4 vCPUs, summing to 28 min.", "r²SCAN single point, 29 runs: from 5 s (80 atoms, 4 k-points) to 23 s (80 atoms, 2×2×2 k-mesh) on 16 vCPUs, summing to 6.4 min.", "r²SCAN DFPT permittivity and Born charges with their ground state (20 atoms, 54 k-points, further k-points of its own for the field's response): 7 s on 16 vCPUs (AMD EPYC).", "phono3py and FourPhonon, phonon Boltzmann transport with three-phonon scattering and randomly sampled four-phonon processes, after a fit of force constants to given forces (20 atoms, 375 three-phonon q-points): 3.8 min on 16 vCPUs (AMD EPYC).", "Together these used 4.6 vCPU-hours."]}}